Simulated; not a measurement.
{"formula": "Zr5Si2As2", "space_group": "Cmce", "property": "electric field gradients and quadrupole couplings", "method": {"name": "r²SCAN", "program": "dft", "known_error": "In our tests on 74 crystals, 83 quadrupole couplings of various elements lay typically 10% from the measured ones, and within 25% four times in five, though small ones can be far off."}, "notes": ["The gradients are for atoms at rest. Vzz is the tensor's principal value of largest size. A coupling is the size of eQVzz/h, for the isotope's tabulated quadrupole moment Q (Stone, IAEA, INDC(NDS)-0833, 2021). A site's number counts its element's sites in the structure's order."], "caution": "Some of these results are doubtful; see the notes after them.", "values": {"sites": {"Zr1": {"Vzz_1e21_V_per_m2": 4.76, "asymmetry": 0.17, "isotope": "91Zr", "quadrupole_coupling_size_MHz": 20.2, "highest_NQR_line_MHz": 6.04}, "Zr2": {"Vzz_1e21_V_per_m2": -2.74, "asymmetry": 0.64, "isotope": "91Zr", "quadrupole_coupling_size_MHz": 11.7, "highest_NQR_line_MHz": 3.28}, "Si": {"Vzz_1e21_V_per_m2": 2.39, "asymmetry": 0.25}, "As": {"Vzz_1e21_V_per_m2": 3.78, "asymmetry": 0.65, "Vzz_axis": "at 90° to its shortest bond (to Zr)", "isotope": "75As", "quadrupole_coupling_size_MHz": 28.4, "highest_NQR_line_MHz": 15.2}}}, "structure": {"cell": {"a": 13.641, "b": 7.129, "c": 7.066}, "sites": [["Zr", "4a", 0, 0, 0], ["Zr", "16g", 0.1345, 0.1663, 0.3338], ["Si", "8f", 0, 0.1249, 0.6242], ["As", "8d", 0.203, 0, 0]], "relaxed_in": "r²SCAN", "starting_structure": "a calculated one from the Alexandria database"}, "ground_state": {"method": "r²SCAN", "program": "dft", "energy_above_hull_meV_per_atom": 0, "magnetic_order": "none"}, "notes_on_the_results": {"notes": ["By Löwdin's projections, As's p orbital along the axis of Vzz holds 1.27 electrons, and the two across it 1.29 each on average. These counts move charge from anions to cations, so they compare only between sites with like neighbours, and to about 0.03 electron. In our tests an imbalance of under 0.2 electron followed the gradient poorly.", "At Zr1, Zr2 and Si, a coarser mesh of k-points may change the gradient by up to a quarter, or by 0.04 × 10²¹ V/m² where it is small."]}, "run_times": {"this_property": ["r²SCAN single point with electric field gradients, 2 runs (18 atoms): 13 s (256 k-points) and 24 s (640 k-points) on 16 vCPUs (AMD EPYC).", "r²SCAN single point (18 atoms, 256 k-points): 22 s on 16 vCPUs (AMD EPYC).", "Together these used 16 vCPU-minutes."]}}